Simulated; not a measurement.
{"fragment": "C2H4", "formula": "C2H4", "face": "C54-TiSi₂(111)", "about": "Part of a network of reactions for the thermal atomic layer deposition of TiSi2 on itself. The slab was cut from the crystal at rev-vdW-DF2's lattice (a = 4.805, b = 8.267, c = 8.541 Å), and is 6.9 Å thick, with its lowest 42% of atoms held and Si outermost. In rev-vdW-DF2 it had the lowest surface energy of 26 endings of 9 low-index faces that aren't polar, each in its smallest cell, at chemical potentials midway between those of the film's equilibria with its two neighbouring solids. In rev-vdW-DF2's tests of this slab with Cl, CO and an adatom, a finer k-mesh than the energies' moved an energy of adsorption by up to 0.01 eV (1.1%), a wider cell (where the site was the same) by 0.006 eV (0.5%), and more held layers by 0.04 eV (3.5%), where the percentages are of those energies' mean size. The film is taken to be this form of the crystal, though it may grow in another, or be amorphous.", "method": "Plane-wave PAW DFT. rev-vdW-DF2 made the structures and vibrations, from starts that learned potentials proposed, and r²SCAN+rVV10, optB88-vdW and RPBE are single points on those structures. optB88-vdW is close kin to rev-vdW-DF2, so their agreement shows little, and RPBE has no dispersion, so it binds large fragments too weakly. A star marks what is adsorbed. Each fragment is alone in its cell on a clean face, where a film that grows is crowded and rough. Energies are electronic, with no zero-point energy unless they say so. The slab is Ti24Si48, with its lowest 30 atoms held, in a cell of 1.36 nm² by 22.5 Å, with a dipole correction. Its k-mesh is 2×2 shifted for structures and 3×3 for energies, which are extrapolated from a Gaussian smearing of 0.2 eV. Each energy had a search for lower electronic states. rev-vdW-DF2's also tested for a magnet, and the other methods have spin only where it found one. Free molecules and solids were relaxed in rev-vdW-DF2 too, in cells and meshes of their own, and each method has one cutoff for them and the slab. Atoms count as bonded within 1.22 times the sum of their covalent radii plus 0.1 Å, and hollows of different stacking aren't told apart. Wavenumbers are with the slab held still, so by the reduced mass the stretch of a bond to one of its atoms is too low, by up to about half where that atom is much the lighter.", "search": "The learned potential PET-MAD relaxed 40 starts, which were made by docking it at random sites. It then tried 16 changes to the lowest. Another learned potential relaxed 96 more starts. DFT relaxed 5 of the proposed structures.", "known_errors": ["Against 9 binding energies of H, O and small molecules on Ru, Rh and Ir, derived from measurements, the mean absolute error was 0.33 eV (29% of the mean size) in rev-vdW-DF2, 0.49 (43%) in r²SCAN+rVV10, 0.33 (29%) in optB88-vdW and 0.29 (25%) in RPBE. In rev-vdW-DF2, all of them were too strong. RPBE's error is mostly that of NH₃ and two alkanes, which it binds too weakly or not at all. In rev-vdW-DF2, 7 differences between them of over 0.2 eV (0.61 on average) were 25% off, and 100% had the right sign. So rev-vdW-DF2 missed our pass mark (0.2 eV and 25%, with differences under 50% off and 85% right in sign). Trends between faces are barely tested. No measured case had a halogen, a precursor or a large ligand, or was on Mo or a compound.", "A random 75 early fragments were searched again, about three times as hard and from another seed. In rev-vdW-DF2 that found a state over 0.1 eV lower (3% of a mean formation energy) in 6 of them, by at most 0.8 eV. The larger ones among them had had about 50 to 65 starts on PET-MAD, where later ones have 112."], "adsorption_energy_eV": {"reaction": "C2H4(g) → C2H4*", "rev-vdW-DF2": -0.85, "r²SCAN+rVV10": -1.0, "optB88-vdW": -0.77, "RPBE": -0.13, "range": "0.87 eV, 127% of their mean size (0.23 eV without RPBE)", "signs": "agree"}, "formation_energy_eV": {"reaction": "2 CH4(g) → C2H4* + 2 H2(g)", "rev-vdW-DF2": 1.5, "r²SCAN+rVV10": 1.62, "optB88-vdW": 1.54, "RPBE": 2.29, "range": "0.79 eV, 45% of their mean size (0.12 eV without RPBE)", "signs": "agree"}, "desorption": {"about": "Whole, by detailed balance with an ideal gas, assuming that every collision sticks with no barrier, on 15 sites a nm². It may react sooner. The adsorbate's atoms vibrate harmonically on a rigid slab, with imaginary modes and those under 50 cm⁻¹ raised to that, which understates the entropy of what is loosely bound.", "°C": [200, 300, 400], "rev-vdW-DF2_zero_point_change_on_adsorbing_eV": 0.04, "free_energy_of_adsorption_at_10_Pa_eV": {"rev-vdW-DF2": [0.4, 0.66, 0.91], "r²SCAN+rVV10": [0.26, 0.52, 0.77], "optB88-vdW": [0.48, 0.74, 0.99]}, "log10_rate_constant_per_s": {"rev-vdW-DF2": [8.5, 9.9, 10.9], "r²SCAN+rVV10": [6.9, 8.7, 9.9], "optB88-vdW": [9.3, 10.6, 11.5], "range": [2.4, 1.9, 1.6]}, "unbound_at_this_structure_or_too_weakly_bound_for_a_rate_in": ["RPBE"]}, "in_rev-vdW-DF2": {"bonded": "C to 1 Si and 1 Ti (×2)", "bonds_to_the_slab_Å": {"C1–Si(s)": [2.05], "C1–Ti(s)": [2.57], "C4–Si(s)": [1.97], "C4–Ti(s)": [2.41]}, "own_bonds_Å": {"C1–H2": 1.1, "C1–H3": 1.1, "C1–C4": 1.52, "C4–H5": 1.11, "C4–H6": 1.1}, "bader_charge_e": -1.12, "bader_charges_e": {"C1": -0.56, "H2": 0.03, "H3": 0.04, "C4": -0.7, "H5": 0.02, "H6": 0.07}, "work_function_eV": {"clean": 4.68, "with_it": 4.29}, "d_band_centre_of_the_bonded_atoms_when_clean_eV": 1.13, "largest_move_of_a_slab_atom_Å": 0.32, "wavenumbers_cm-1": "155 188 259 385 447 571 683 896 981 994 1104 1180 1373 1388 2826 2927 2954 3002", "poses_and_their_eV_above_it_on_the_structures_mesh": [["C to 1 Si and 1 Ti (×2)", 0.0], ["C to 1 Si and 1 Ti; C to 1 Si", 0.11], ["C to 1 Si and 1 Ti; C to 1 Si", 0.17], ["C to 1 Si and 1 Ti; H to 1 Ti; C to 1 Si", 0.37]], "structure_Å": "C1 0.00 0.00 1.24; H2 0.57 0.77 1.78; H3 0.21 -0.98 1.70; C4 -1.51 0.24 1.29; H5 -1.77 1.31 1.20; H6 -1.97 -0.07 2.24; Ti(s) -0.93 1.03 -0.92; Si(s) 0.94 -0.53 -0.50; Si(s) -2.46 -0.93 0.02"}, "run_times": ["a search for a fragment's poses with the learned potential PET-MAD (78 atoms): 192 s on 16 vCPUs (AMD EPYC).", "relaxations with a learned potential, and not DFT (78 atoms): 7 s on one shared H100.", "rev-vdW-DF2 relaxation of a slab, 6 runs (72 to 78 atoms): 25 to 153 s each on 16 vCPUs (AMD EPYC).", "rev-vdW-DF2 single point on a slab, with a search for lower electronic states, 3 runs (72 to 78 atoms): 15 to 315 s each on 16 vCPUs (AMD EPYC).", "r²SCAN+rVV10 single point on a slab, with a search for lower electronic states, 2 runs (72 to 78 atoms): 68 to 159 s each on 16 vCPUs (AMD EPYC).", "optB88-vdW single point on a slab, with a search for lower electronic states, 2 runs (72 to 78 atoms): 23 to 55 s each on 16 vCPUs (AMD EPYC).", "RPBE single point on a slab, with a search for lower electronic states, 2 runs (72 to 78 atoms): 31 to 34 s each on 16 vCPUs (AMD EPYC).", "rev-vdW-DF2 force constants of an adsorbate by finite differences in the DFT code (78 atoms): 535 s on 16 vCPUs (AMD EPYC)."]}